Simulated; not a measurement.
{"fragment": "WF5", "formula": "WF5", "face": "tetragonal WSi₂(112)", "about": "Part of a network of reactions for the thermal atomic layer deposition of WSi2 on itself. The slab was cut from the crystal at rev-vdW-DF2's lattice (a = 3.226, c = 7.858 Å), and is 8.4 Å thick, with its lowest 57% of atoms held and Si outermost. In rev-vdW-DF2 it had the lowest surface energy of 19 endings of 9 low-index faces that aren't polar, each in its smallest cell, at chemical potentials midway between those of the film's equilibria with its two neighbouring solids. In rev-vdW-DF2's tests of this slab with Cl, CO and an adatom, a finer k-mesh than the energies' moved an energy of adsorption by up to 0.005 eV (0.3%), a wider cell (where the site was the same) by 0.04 eV (2.4%), and more held layers by 0.09 eV (5.5%), where the percentages are of those energies' mean size. Its outer atoms shift off their symmetric places, in patterns that lie within 0.02 eV a cell of one another. The film is taken to be this form of the crystal, though it may grow in another, or be amorphous.", "method": "Plane-wave PAW DFT. rev-vdW-DF2 made the structures and vibrations, from starts that learned potentials proposed, and r²SCAN+rVV10, optB88-vdW and RPBE are single points on those structures. optB88-vdW is close kin to rev-vdW-DF2, so their agreement shows little, and RPBE has no dispersion, so it binds large fragments too weakly. A star marks what is adsorbed. Each fragment is alone in its cell on a clean face, where a film that grows is crowded and rough. Energies are electronic, with no zero-point energy unless they say so. The slab is W24Si60, with its lowest 48 atoms held, in a cell of 1.24 nm² by 25 Å, with a dipole correction. Its k-mesh is 2×2 shifted for structures and 3×3 for energies, which are extrapolated from a Gaussian smearing of 0.2 eV. Each energy had a search for lower electronic states. rev-vdW-DF2's also tested for a magnet, and the other methods have spin only where it found one. Free molecules and solids were relaxed in rev-vdW-DF2 too, in cells and meshes of their own, and each method has one cutoff for them and the slab. Atoms count as bonded within 1.22 times the sum of their covalent radii plus 0.1 Å, and hollows of different stacking aren't told apart. Wavenumbers are with the slab held still, so by the reduced mass the stretch of a bond to one of its atoms is too low, by up to about half where that atom is much the lighter.", "search": "The learned potential PET-MAD relaxed 112 starts, which were made by docking it at random sites. It then tried 96 changes to the lowest. Another learned potential relaxed 144 more starts. DFT relaxed 5 of the proposed structures.", "known_errors": ["Against 9 binding energies of H, O and small molecules on Ru, Rh and Ir, derived from measurements, the mean absolute error was 0.33 eV (29% of the mean size) in rev-vdW-DF2, 0.49 (43%) in r²SCAN+rVV10, 0.33 (29%) in optB88-vdW and 0.29 (25%) in RPBE. In rev-vdW-DF2, all of them were too strong. RPBE's error is mostly that of NH₃ and two alkanes, which it binds too weakly or not at all. In rev-vdW-DF2, 7 differences between them of over 0.2 eV (0.61 on average) were 25% off, and 100% had the right sign. So rev-vdW-DF2 missed our pass mark (0.2 eV and 25%, with differences under 50% off and 85% right in sign). Trends between faces are barely tested. No measured case had a halogen, a precursor or a large ligand, or was on Mo or a compound.", "In all 26 whole reactions that were checked against tabulated enthalpies (of metal halides, carbonyls and RuO₄), all four methods put the way from the gaseous precursor to the film too far uphill, by a mean 1.6 to 1.9 eV a molecule (47% to 57% of the mean size). Their spread doesn't show this error, and how it's shared among the steps is unknown.", "A random 75 early fragments were searched again, about three times as hard and from another seed. In rev-vdW-DF2 that found a state over 0.1 eV lower (3% of a mean formation energy) in 6 of them, by at most 0.8 eV. The larger ones among them had had about 50 to 65 starts on PET-MAD, where later ones have 112."], "first_starts_that_became_something_else_on_PET-MAD": {"WF4* + F*": 39, "WF3* + 2 F*": 12, "WF2* + 3 F*": 2}, "adsorption_energy_eV": {"reaction": "WF5(g) → WF5*", "unpaired_electrons_in_the_gas": 1, "rev-vdW-DF2": -2.44, "r²SCAN+rVV10": -2.7, "optB88-vdW": -2.51, "RPBE": -1.4, "range": "1.30 eV, 57% of their mean size (0.26 eV without RPBE)", "signs": "agree"}, "formation_energy_eV": {"reaction": "W(solid) + 5 HF(g) → WF5* + 2.5 H2(g)", "rev-vdW-DF2": -3.24, "r²SCAN+rVV10": -3.68, "optB88-vdW": -3.74, "RPBE": -2.24, "range": "1.50 eV, 47% of their mean size (0.50 eV without RPBE)", "signs": "agree"}, "desorption": {"about": "Whole, by detailed balance with an ideal gas, assuming that every collision sticks with no barrier, on 15 sites a nm². It may react sooner. The adsorbate's atoms vibrate harmonically on a rigid slab, with imaginary modes and those under 50 cm⁻¹ raised to that, which understates the entropy of what is loosely bound.", "°C": [200, 300, 400], "rev-vdW-DF2_zero_point_change_on_adsorbing_eV": 0.03, "free_energy_of_adsorption_at_10_Pa_eV": {"rev-vdW-DF2": [-0.95, -0.65, -0.36], "r²SCAN+rVV10": [-1.21, -0.91, -0.62], "optB88-vdW": [-1.02, -0.72, -0.43], "RPBE": [0.08, 0.38, 0.68]}, "log10_rate_constant_per_s": {"rev-vdW-DF2": [-6.4, -2.1, 0.9], "r²SCAN+rVV10": [-9.2, -4.4, -1.0], "optB88-vdW": [-7.2, -2.7, 0.4], "RPBE": [4.6, 7.0, 8.7], "range": [13.8, 11.4, 9.7], "range_without_RPBE": [2.8, 2.3, 1.9]}}, "in_rev-vdW-DF2": {"bonded": "W to 1 Si and 1 W; F to 1 Si", "bonds_to_the_slab_Å": {"W1–Si(s)": [2.54], "W1–W(s)": [3.12], "F6–Si(s)": [1.7]}, "own_bonds_Å": {"W1–F2": 1.88, "W1–F3": 1.89, "W1–F4": 1.9, "W1–F5": 1.88, "W1–F6": 2.42}, "bader_charge_e": -0.94, "bader_charges_e": {"W1": 2.35, "F2": -0.62, "F3": -0.65, "F4": -0.58, "F5": -0.59, "F6": -0.85}, "work_function_eV": {"clean": 4.63, "with_it": 5.48}, "d_band_centre_of_the_bonded_atoms_when_clean_eV": -0.31, "largest_move_of_a_slab_atom_Å": 0.16, "wavenumbers_cm-1": "28 62 76 96 111 127 153 172 198 222 235 268 298 500 568 578 623 635", "structure_Å": "W1 0.00 0.00 1.88; F2 1.44 -1.21 1.94; F3 -0.82 1.70 1.81; F4 0.57 0.33 3.67; F5 -1.59 -0.63 2.66; F6 1.87 1.52 1.68; W(s) 0.51 0.28 -1.18; Si(s) -0.80 -1.55 0.03; Si(s) 2.30 1.75 0.05"}, "doubts": ["Some of these results are doubtful; see the notes after them."], "notes_on_the_results": {"doubts": ["In DFT 4 of its 5 starts didn't stay whole, and the lowest of those became WF4* + F*, so this minimum may be a high and short-lived one, whose energy is no guide to how strongly the face binds it."]}, "run_times": ["a search for a fragment's poses with the learned potential PET-MAD (90 atoms): 988 s on 16 vCPUs (AMD EPYC).", "relaxations with a learned potential, and not DFT (90 atoms): 28 s on one shared H100.", "rev-vdW-DF2 relaxation of a slab, 6 runs (84 to 90 atoms): 26 to 693 s each on 16 vCPUs (AMD EPYC).", "rev-vdW-DF2 single point on a slab, with a search for lower electronic states, 3 runs (84 to 90 atoms): 16 to 340 s each on 16 vCPUs (AMD EPYC).", "r²SCAN+rVV10 single point on a slab, with a search for lower electronic states, 2 runs (84 to 90 atoms): 82 to 214 s each on 16 vCPUs (AMD EPYC).", "optB88-vdW single point on a slab, with a search for lower electronic states, 2 runs (84 to 90 atoms): 29 to 44 s each on 16 vCPUs (AMD EPYC).", "RPBE single point on a slab, with a search for lower electronic states, 2 runs (84 to 90 atoms): 19 to 38 s each on 16 vCPUs (AMD EPYC).", "rev-vdW-DF2 force constants of an adsorbate by finite differences in the DFT code (90 atoms): 605 s on 16 vCPUs (AMD EPYC)."]}